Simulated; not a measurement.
{"series": "Loss of an alkene from NiPr2 in B(NiPr2)Z2, in the gas", "what_changes": "the ligand Z, which stays", "about": "These values are gathered from the members' own records, and the series may have further members that aren't given here. A pair of members is compared in the methods that have both. The methods disagree on it if two put it in opposite orders, each by more than any stated margin, and it's otherwise too close to tell if one is within that margin. Signs are counted likewise. A percentage is null where the mean size is within the margin. Agreement between methods doesn't show that they're right.", "quantities": [{"quantity": "the reaction's enthalpy at 298 K, in kJ/mol", "methods_and_checks": ["Single points, in Gaussian bases, on PBE0-D3(BJ) structures, with shared vibrational and spin–orbit terms. CCSD(T) is in a triple-zeta basis, with MP2's correction to quadruple zeta. A member may never have been made. The check that follows covers only the members that are marked as within it. On 16 measured enthalpies of reductive elimination (of H2, CH4, SiH4 or a halogen, mostly from groups 13 and 14), ωB97M-V is off by a mean of 11 kJ/mol (3.7%), and passes the marks that were set beforehand."], "members": [{"member": "BH2(NiPr2) (Z = H)", "ωB97M-V": 68.0, "PBE0-D3(BJ)": 74.9, "r²SCAN-D4": 67.2, "ωB97M(2)": 70.6, "CCSD(T)": 67.9}, {"member": "BMe2(NiPr2) (Z = Me)", "ωB97M-V": 49.8, "PBE0-D3(BJ)": 56.0, "r²SCAN-D4": 47.4, "ωB97M(2)": 52.0, "CCSD(T)": 50.0}, {"member": "BCl2(NiPr2) (Z = Cl)", "ωB97M-V": 56.3, "PBE0-D3(BJ)": 63.0, "r²SCAN-D4": 54.2, "ωB97M(2)": 59.3, "CCSD(T)": 56.9}, {"member": "B(NiPr2)3 (Z = NiPr2, diisopropylamido)", "ωB97M-V": 36.6, "PBE0-D3(BJ)": 43.5, "r²SCAN-D4": 33.6, "ωB97M(2)": 37.9}], "agreement": {"margin": 4.0, "all methods": {"on_each_member's_sign": {"agree": 4, "disagree": 0}, "on_each_pair's_order": {"agree": 6, "disagree": 0}}, "PBE0-D3(BJ) against ωB97M-V": {"on_each_member's_sign": {"agree": 4, "disagree": 0}, "on_each_pair's_order": {"agree": 6, "disagree": 0}, "mean_difference": 6.68, "mean_absolute_difference_as_percent_of_the_mean_size": 12.7, "mean_absolute_difference_in_changes_between_members_as_percent_of_their_mean_size": 2.3}, "r²SCAN-D4 against ωB97M-V": {"on_each_member's_sign": {"agree": 4, "disagree": 0}, "on_each_pair's_order": {"agree": 6, "disagree": 0}, "mean_difference": -2.07, "mean_absolute_difference_as_percent_of_the_mean_size": 3.9, "mean_absolute_difference_in_changes_between_members_as_percent_of_their_mean_size": 6.9}, "ωB97M(2) against ωB97M-V": {"on_each_member's_sign": {"agree": 4, "disagree": 0}, "on_each_pair's_order": {"agree": 6, "disagree": 0}, "mean_difference": 2.27, "mean_absolute_difference_as_percent_of_the_mean_size": 4.3, "mean_absolute_difference_in_changes_between_members_as_percent_of_their_mean_size": 5.5}, "CCSD(T) against ωB97M-V": {"on_each_member's_sign": {"agree": 3, "disagree": 0}, "on_each_pair's_order": {"agree": 3, "disagree": 0}, "mean_difference": 0.233, "mean_absolute_difference_as_percent_of_the_mean_size": 0.5, "mean_absolute_difference_in_changes_between_members_as_percent_of_their_mean_size": 3.8}}}, {"quantity": "the saddle point's enthalpy over the separate reactants at 298 K, in kJ/mol", "methods_and_checks": ["Single points, in Gaussian bases, on PBE0-D3(BJ) structures, with shared vibrational and spin–orbit terms. CCSD(T) is in a triple-zeta basis, with MP2's correction to quadruple zeta. A member may never have been made. The check that follows covers only the members that are marked as within it. A check on 9 measured activation energies (of β-hydride elimination from alkyls of B, Al and Ga, and of the decay of SiH4, Si2H6 and GeH4) missed its marks, as only 5 gave a saddle in PBE0. With ωB97M-V added for such saddles, 9 of the same cases give one, and ωB97M-V is off by a mean of 10 kJ/mol (6.3%), and most on Si2H6, whose saddle lies under its products. Its changes between like molecules are 83% off, and too few are clear for a verdict."], "members": [{"member": "BH2(NiPr2) (Z = H)", "ωB97M-V": 345.6, "PBE0-D3(BJ)": 333.8, "r²SCAN-D4": 315.9, "ωB97M(2)": 350.2, "CCSD(T)": 351.7}, {"member": "BMe2(NiPr2) (Z = Me)", "ωB97M-V": 336.9, "PBE0-D3(BJ)": 326.6, "r²SCAN-D4": 307.7, "ωB97M(2)": 340.7, "CCSD(T)": 341.0}, {"member": "BCl2(NiPr2) (Z = Cl)", "ωB97M-V": 311.4, "PBE0-D3(BJ)": 302.2, "r²SCAN-D4": 283.5, "ωB97M(2)": 316.8, "CCSD(T)": 319.3}, {"member": "B(NiPr2)3 (Z = NiPr2, diisopropylamido)", "ωB97M-V": 287.4, "PBE0-D3(BJ)": 284.9, "r²SCAN-D4": 279.5, "ωB97M(2)": 289.7}], "agreement": {"margin": 4.0, "all methods": {"on_each_member's_sign": {"agree": 4, "disagree": 0}, "on_each_pair's_order": {"agree": 5, "disagree": 0, "too_close_to_tell": 1}}, "PBE0-D3(BJ) against ωB97M-V": {"on_each_member's_sign": {"agree": 4, "disagree": 0}, "on_each_pair's_order": {"agree": 6, "disagree": 0}, "mean_difference": -8.45, "mean_absolute_difference_as_percent_of_the_mean_size": 2.6, "mean_absolute_difference_in_changes_between_members_as_percent_of_their_mean_size": 14.5}, "r²SCAN-D4 against ωB97M-V": {"on_each_member's_sign": {"agree": 4, "disagree": 0}, "on_each_pair's_order": {"agree": 5, "disagree": 0, "too_close_to_tell": 1}, "mean_difference": -23.7, "mean_absolute_difference_as_percent_of_the_mean_size": 7.4, "mean_absolute_difference_in_changes_between_members_as_percent_of_their_mean_size": 33.3}, "ωB97M(2) against ωB97M-V": {"on_each_member's_sign": {"agree": 4, "disagree": 0}, "on_each_pair's_order": {"agree": 6, "disagree": 0}, "mean_difference": 4.03, "mean_absolute_difference_as_percent_of_the_mean_size": 1.3, "mean_absolute_difference_in_changes_between_members_as_percent_of_their_mean_size": 5.0}, "CCSD(T) against ωB97M-V": {"on_each_member's_sign": {"agree": 3, "disagree": 0}, "on_each_pair's_order": {"agree": 3, "disagree": 0}, "mean_difference": 6.03, "mean_absolute_difference_as_percent_of_the_mean_size": 1.8, "mean_absolute_difference_in_changes_between_members_as_percent_of_their_mean_size": 11.1}}}]}